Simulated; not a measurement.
{"formula": "Li2MoO3(TeO3)", "space_group": "P2_1/c", "property": "the gap in a hybrid that is tuned to an exact condition in this crystal", "method": {"name": "an optimally tuned hybrid, starting from the crystal as relaxed in r²SCAN", "program": "Our DFT code; Quantum ESPRESSO 7.5 and the patched development version 8.0dev_s227 for the tuning; Wannier90 4.0.3", "run_in": "an optimally tuned hybrid with spin–orbit coupling", "in_general": "It is a PBE-based variant of Wing et al.'s hybrid (arXiv:2012.03278). Exact exchange has a share 1/ε∞ at long range. At short range it is tuned until removing an electron from a valence Wannier function costs its level's depth. Elements beyond Ni bring spin–orbit coupling. On 16 simple solids' measured cells, ours missed measured gaps by 0.13 eV on average, 0.4 at worst, allowing for omitted zero-point motion. Quantum ESPRESSO gives the energies, Wannier90 the function, pydefect the images' term and our DFT code the bands. Our own scripts find the share and the function's level and spread, and take spin–orbit coupling and off-mesh edges from a simpler hybrid.", "caveats": ["With r²SCAN's permittivity in place of a hybrid's, this version's gaps lay 0.1 eV under the published method's on average in 16 solids, and 0.3 eV under at most."]}, "notes": ["The crystal as relaxed in r²SCAN was calculated, with no atom moved, in a hybrid based on PBE whose share of exact exchange changes smoothly with the distance between electrons, from one value to another, and is half-way at 1.3 Å. That distance, set by a range parameter of 0.2 per bohr, is held fixed. Quantum ESPRESSO and Wannier90 tuned the share, and our DFT code gave the bands.", "The share at short range was tuned on a Wannier function of the topmost isolated valence bands (18 per formula unit), the one whose mean level was highest in a first trial. Its centre is at O, and its spread is 0.97 Å²."], "structure": {"cell": {"a": 5.378, "b": 13.071, "c": 8.437, "beta": 124.49}, "sites": [["Li", "4e", 0.0335, 0.0685, 0.2348], ["Li", "4e", 0.2606, 0.1458, 0.0169], ["Mo", "4e", 0.4736, 0.0892, 0.7545], ["Te", "4e", 0.1845, 0.7081, 0.9351], ["O", "4e", 0.1661, 0.055, 0.7675], ["O", "4e", 0.1943, 0.691, 0.71], ["O", "4e", 0.2179, 0.2495, 0.6908], ["O", "4e", 0.3025, 0.0209, 0.1627], ["O", "4e", 0.3107, 0.091, 0.5078], ["O", "4e", 0.3329, 0.6553, 0.4652]], "relaxed_in": "r²SCAN", "starting_structure": "a measured one from the Crystallography Open Database"}, "values": {"band_gap_by_the_optimally_tuned_hybrid_in_eV": 5.03, "excess_of_the_least_direct_gap_over_the_band_gap_by_the_optimally_tuned_hybrid_in_eV": 0.08, "tuned_share_of_exact_exchange_at_short_range_in_%": 26.1, "spread_of_the_Wannier_function_that_it's_tuned_on_in_Å²": 0.97}, "notes_on_the_results": {"notes": ["At long range the share is 25.4%, the inverse of the electronic permittivity, which by perturbation theory in r²SCAN is 3.93, the mean of the principal values 3.56, 3.85 and 4.38.", "In exact theory, taking an electron out of the highest filled level costs just that level's depth. A solid's bands are too spread out to show whether a hybrid obeys this, so it is asked of the function. In a cell of 80 atoms, with 0.48 eV added for the hole's periodic images, taking the electron out cost 0.01 eV more than the depth at a share of 26%, and 0.17 eV less than the depth at a share of 30%. A straight line through those gives the tuned share, 26.1%. An error of a tenth in the images' term would move that by 1.1 points.", "Band gap in the tuned hybrid, with spin–orbit coupling: 5.03 eV, indirect, from Γ to the zone-boundary point k = (0, 0.5, 0.5). The least direct gap is 5.11 eV, at Γ. Without the coupling the band gap is 5.06 eV. The change that the coupling makes was found on a coarser k-mesh. Here k is in the reciprocal axes of the conventional cell."]}, "run_times": {"this_calculation": ["Our DFT code, r²SCAN DFPT permittivity and Born charges with their ground state (40 atoms, 20 k-points, further k-points of its own for the field's response): 23 s on 16 vCPUs (AMD EPYC).", "pydefect, image-charge correction: 3 s on 4 vCPUs (AMD EPYC).", "Our DFT code, PBE-based global hybrid single point with band energies, 2 runs (40 atoms): 4.8 min (8 k-points, bands at 5 k-points) and 7.0 min (12 k-points, bands at 7 k-points) on 16 vCPUs (AMD EPYC).", "Our DFT code, range-separated hybrid single point, 2 runs (40 atoms): 95 s (8 k-points) and 2.1 min (12 k-points) on 16 vCPUs (Intel Xeon).", "Our DFT code, r²SCAN+SOC single point with band energies (40 atoms, 12 k-points, with a search for the band edges over many further k-points): 20 s on 16 vCPUs (AMD EPYC).", "Our DFT code, PBE-based global hybrid+SOC single point with band energies (40 atoms, 8 k-points, bands at 1 k-point): 11 min on 32 vCPUs (Intel Xeon)."]}}